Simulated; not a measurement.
{"formula": "HfNiPtZn", "space_group": "I-4m2", "property": "optical response and colour of a metal", "method": {"name": "r²SCAN", "program": "dft", "known_error": "In our tests on 21 metals, its reflectance near 633 nm missed the measured one by 4 percentage points in the median, but by 19 to 28 in copper, TiN and AuAl₂, and in an earlier test by 38 in VN."}, "notes": ["The spectrum is that of independent particles, without local fields or spin–orbit coupling. The free electrons' damping isn't calculated, but taken as 0.1 eV. The transitions between bands are smeared by 0.1 eV, and their lifetimes, which would smooth peaks and dips, are left out.", "A reflectance is a flat surface's at normal incidence, and the colour is that of its mirror reflection in daylight. They and ε are means over polarisations. The film is free-standing and has that mean ε, and the sunlight is AM1.5G. The sphere is far smaller than the wavelength, and a value for a range is a mean over photon energy.", "The lowest plasmon is taken as the first energy at which ε₁ rises through zero with an ε₂ under 2, or under 5 if that zero is sharp. The strongest peak of energy loss can lie far higher. Over 8 eV ε₁ often grazes zero, so the plasmon can be many eV wide, and another zero could have counted. Its energy hasn't been tested against measurement."], "structure": {"cell": {"a": 3.983, "c": 7.48}, "sites": [["Hf", "2a", 0, 0, 0], ["Ni", "2c", 0, 0.5, 0.25], ["Pt", "2d", 0, 0.5, 0.75], ["Zn", "2b", 0, 0, 0.5]], "relaxed_in": "r²SCAN", "starting_structure": "a calculated one from the Alexandria database"}, "values": {"unscreened_plasma_energy_of_free_electrons_eV": 2.44, "least_unscreened_plasma_energy_over_polarisations_eV": 1.89, "polarisation_of_plasmon_and_onset": "across c", "lowest_plasmon_eV": 14.28, "interband_onset_eV": null, "reflectance_percent": {"450 nm": 53, "550 nm": 56, "633 nm": 55, "650 nm": 55}, "permittivity_at_633_nm": {"ε1": 5.6, "ε2": 26}, "interband_ε2": {"0.5 eV": 56, "0.75 eV": 42, "1 eV": 38, "1.25 eV": 30, "1.5 eV": 29, "2 eV": 26, "3 eV": 16, "5 eV": 13}, "colour_CIELAB": {"L*": 79, "a*": 0, "b*": 3, "C*": 3}, "sunlight_absorbed_by_an_opaque_piece_percent": 44, "daylight_through_a_10_nm_film_percent": 19, "width_of_hyperbolic_range_eV": 0.0, "absorption_of_a_small_sphere_in_water_um2_per_um3": {"400 to 700 nm": 13, "700 to 1350 nm": 4.3}, "mean_interband_ε2_from_800_to_2500_nm": 37}, "ground_state": {"method": "r²SCAN", "program": "dft", "energy_above_hull_meV_per_atom": 52, "magnetic_order": "none"}, "notes_on_the_results": {"notes": ["The free electrons' plasma energy is 2.44 eV (2.7 across c and 1.9 along c). The plasmon is given for light polarised across c, where the crystal conducts best. That polarisation's ε₁ first rises through zero at 0.33 eV, but with an ε₂ of 77 that is too damped to count as a plasmon. The lowest zero that is sharp, or has little loss, is the plasmon at 14.28 eV.", "Up to 8 eV, the mean ε₂ of the transitions between bands has a local peak of 14 at 4.8 eV. For light polarised across c, the ε₂ of the transitions between bands is already over 1 at 0.3 eV, the lowest energy that is looked at, so no onset is given. A clear window, in which it stays under 1 just above the plasmon, is looked for only where the plasmon lies under 5 eV.", "Between 0.5 and 5 eV, a small sphere of it in water absorbs with its most prominent peak at 3.84 eV, where its cross-section for each volume is 40 μm² per μm³ and ε is −0.24 + 8.4i. The sphere's plasmon needs ε₁ near −3.5 and a small ε₂.", "From 2.51 eV to 2.89 eV, ε₁ is negative for one polarisation and positive for another, and that is the widest of several such stretches. But to count as hyperbolic it has to be larger in size than ε₂ in both, and no such range is 0.05 eV wide. Within that stretch it comes nearest at 2.74 eV, where ε is 3.6 + 18i across c and −4.5 + 22i along c."]}, "run_times": {"this_property": ["r²SCAN single point with independent-particle optics (4 atoms, 972 k-points, 486-point k-mesh for the optics, 72 bands, k·p interpolation between the k-points): 49 s on 4 vCPUs (AMD EPYC)."]}}